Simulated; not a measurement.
{"material": "amorphous SiO₂/largely crystalline HfO₂ with an oxide layer of 75% Li and 25% V", "family": "dipole layers between amorphous silica and largely crystalline hafnia", "design": {"dopant": "V", "codopant": "Li", "share": 75}, "added_cations_1e14_per_cm2": {"Li": 5.44, "V": 1.81}, "method": "Learned potentials made this structure. NEP89 quenched the two films, and PET-MAD relaxed them, and then, with every mass set to 25 u, melted the middle of the stack at 5000 K, held it at 3200 K for 4.5 ps, cooled it to 1400 K in 9 ps and then to 100 K, and relaxed it. r²SCAN at 500 eV (PAW, Γ point, dipole correction) then relaxed it for up to 12 steps, towards 0.12 eV/Å. Atoms tagged 0 stayed where the potentials put them, and those tagged 2 moved as one body. The undoped stacks' and crystalline oxides' values were calculated beforehand in the DFT code, with the same PAW files. A threshold shift is the vacuum step of a blank, which is the same stack with a layer of HfO₂, less this stack's.", "check_against_measurements": "This method missed its check: for six elements, differences between mean shifts were 0.32 V off, where 0.25 was allowed and predicting no change gives 0.44. That supports a large change's direction, and not its size. The other quantities are unchecked. No measured shift was compared for Li. No measured shift was compared for V.", "limits": "There is no silicon channel, gate metal or fixed charge, and the layer was put at the interface by hand. The potentials have no explicit long-range electrostatics. PET-MAD's energies favour large dipoles more than r²SCAN's do, so it probably exaggerates differences between layers. The slab's free faces can set its gap. The melt's height is fixed by an assumed volume for each oxide, which the added thickness mostly repeats.", "note": "This is one small glass. Its step scatters from glass to glass by 0.6 to 1.2 V, depending on the layer, so only the mean of many is a prediction. A state's shares are as the DFT code divides it among the atoms, and another division would give other shares.", "zero_of_the_shifts": "The blank only adds HfO₂ to HfO₂, which should shift nothing, yet its vacuum step lies 0.26 ± 0.05 V from that of the stack with no layer, for an unknown cause. So the zero of these shifts is unsure by about that much, and those from the blank were mostly more negative than the measured ones.", "threshold_shift_of_all_cells_V": {"mean": -0.813, "standard_error": 0.087, "cells": 126, "mean_from_the_stack_with_no_layer": -0.547}, "r2SCAN": {"vacuum_step_hafnia_less_silica_eV": -1.498, "slab_gap_eV": 2.748, "highest_filled_state_shares": {"O": 0.91, "Si": 0.0, "Hf": 0.06, "V": 0.0, "Li": 0.03}, "lowest_empty_state_shares": {"O": 0.26, "Si": 0.0, "Hf": 0.06, "V": 0.68, "Li": 0.0}, "threshold_shift_V": -0.356, "largest_force_left_eV_per_angstrom": 0.092, "dopants": {"Li": {"effective_coordination_number": 3.0, "oxygen_bond_angstrom": 1.963, "share_of_its_oxygens_on_Si": 0.64, "share_of_its_oxygens_on_Hf": 0.36}, "V": {"effective_coordination_number": 3.46, "oxygen_bond_angstrom": 1.696, "share_of_its_oxygens_on_Si": 0.0, "share_of_its_oxygens_on_Hf": 0.62}}, "Si_O_Si_bridges": 45, "oxygens_on_one_Si": 6, "O_O_bonds": 0}, "structure_from_the_learned_potentials": {"cell_angstrom": [10.5, 10.5, 28.0], "elements": "O O O O O O O O O O Si O O Si O Si O Si Si Si O O Si O Si Si O O O O O O O O O Si Si Si Si O O O O Si Si Si Si O O O O O O Si O Si Si Si O Si Si O O O Si O O O O O O O Hf O O Hf O O O Hf Hf O Hf O Hf Hf Hf Hf O Hf O O Hf O O O Hf Hf Hf O O O O O O O O O O O O Hf Hf O Hf Hf O O O Hf O O Hf O O O O O Hf O O O O O O Hf O O Hf O O O O Hf V Li Li O Li Li O O O O V O O Li Li O", "tags": "0000001010011001100101110011100000010111111100110101001010111010101111111112112222111122112121221122222111122212112212111111212121221221221122221111111111111111", "positions_angstrom": [[5.554, 1.892, 6.201], [6.562, 4.452, 5.693], [10.26, 9.547, 7.638], [0.335, 1.472, 8.757], [4.855, 10.169, 7.566], [3.696, 0.195, 5.225], [10.212, 3.443, 11.323], [0.95, 10.071, 5.312], [8.268, 4.532, 18.468], [6.982, 8.707, 7.666], [5.445, 3.518, 6.495], [1.355, 5.365, 12.299], [4.336, 0.814, 11.523], [2.313, 3.588, 6.129], [0.058, 5.784, 7.904], [3.514, 7.569, 9.66], [2.444, 1.06, 14.55], [0.138, 5.9, 6.29], [1.889, 1.726, 8.361], [4.598, 7.139, 12.447], [4.656, 7.613, 8.471], [2.164, 6.99, 9.003], [9.752, 6.677, 14.715], [8.098, 3.732, 9.527], [2.177, 0.62, 5.685], [10.296, 10.442, 8.967], [7.852, 4.438, 12.013], [1.839, 0.366, 11.949], [8.171, 1.86, 11.47], [8.821, 9.131, 5.608], [3.919, 3.954, 6.037], [5.776, 3.847, 8.085], [0.394, 7.495, 5.94], [2.238, 0.575, 7.293], [6.264, 9.827, 5.425], [4.668, 9.748, 11.06], [7.304, 8.705, 6.053], [2.813, 1.453, 11.279], [0.91, 5.991, 9.256], [1.218, 8.203, 12.134], [8.854, 0.028, 9.754], [5.251, 3.97, 12.16], [4.786, 8.794, 12.388], [1.206, 4.042, 11.326], [7.601, 5.665, 6.135], [6.919, 4.729, 8.889], [8.446, 0.226, 11.357], [3.765, 6.463, 13.6], [7.612, 5.646, 7.758], [3.954, 6.725, 10.974], [9.173, 5.46, 5.689], [9.839, 10.166, 12.15], [2.057, 3.175, 7.676], [10.387, 9.056, 6.096], [0.753, 9.618, 9.972], [5.102, 0.3, 6.081], [6.346, 5.045, 11.75], [5.566, 8.991, 8.431], [1.507, 4.583, 9.829], [0.796, 9.688, 11.585], [8.603, 3.367, 11.045], [7.103, 7.134, 5.598], [3.392, 9.113, 10.221], [1.957, 2.213, 5.262], [0.465, 6.749, 12.024], [1.336, 4.87, 5.779], [5.832, 9.574, 9.933], [6.301, 5.487, 10.151], [2.356, 2.957, 11.822], [10.477, 6.582, 10.465], [2.786, 1.598, 9.675], [7.303, 10.011, 12.174], [4.772, 3.136, 17.462], [1.353, 1.804, 19.153], [6.35, 4.209, 16.808], [1.332, 7.273, 21.243], [2.998, 7.238, 17.056], [1.491, 9.71, 18.564], [8.332, 5.907, 22.718], [10.082, 4.608, 22.347], [4.834, 2.024, 21.246], [4.834, 5.904, 22.715], [10.099, 5.443, 18.735], [1.148, 9.437, 15.603], [1.514, 3.103, 17.534], [8.227, 8.011, 17.16], [6.58, 9.857, 22.345], [6.585, 4.611, 22.346], [7.572, 10.246, 15.105], [6.49, 0.484, 18.667], [6.581, 8.384, 20.953], [8.721, 7.87, 15.176], [1.331, 2.022, 21.247], [1.316, 6.994, 19.055], [1.331, 8.713, 22.768], [8.33, 0.655, 22.722], [4.859, 8.411, 17.132], [10.28, 0.467, 18.543], [10.08, 9.858, 22.346], [3.083, 3.134, 20.961], [10.082, 3.134, 20.959], [8.329, 8.714, 22.765], [4.836, 3.464, 22.772], [9.709, 9.313, 17.638], [4.867, 1.838, 19.113], [4.78, 9.758, 18.883], [6.51, 6.832, 16.979], [4.829, 0.655, 22.718], [10.082, 8.384, 20.956], [3.082, 8.385, 20.956], [10.279, 3.973, 17.096], [8.332, 7.272, 21.24], [3.098, 5.812, 18.605], [9.932, 6.767, 17.306], [4.831, 7.273, 21.241], [3.083, 4.608, 22.348], [3.125, 1.824, 17.168], [1.333, 5.903, 22.716], [8.393, 1.28, 18.935], [6.52, 5.652, 18.615], [9.754, 6.769, 13.069], [8.175, 7.052, 19.107], [1.031, 8.06, 17.165], [5.308, 8.475, 15.294], [8.333, 3.465, 22.772], [6.84, 9.357, 17.632], [10.079, 5.855, 20.76], [5.78, 1.405, 14.122], [8.332, 2.022, 21.247], [8.886, 5.33, 15.075], [1.331, 3.462, 22.775], [3.074, 0.606, 20.761], [1.424, 4.491, 18.993], [3.082, 5.857, 20.761], [10.078, 0.606, 20.762], [3.163, 0.352, 18.661], [4.832, 8.712, 22.769], [6.579, 0.606, 20.761], [8.372, 3.997, 16.367], [3.106, 4.353, 17.025], [1.329, 0.654, 22.72], [6.584, 5.856, 20.758], [6.585, 3.135, 20.958], [3.08, 9.86, 22.346], [6.917, 1.226, 15.295], [3.655, 4.637, 12.868], [5.837, 9.691, 13.862], [6.09, 1.49, 16.915], [5.791, 2.165, 12.393], [6.193, 6.903, 14.888], [3.42, 9.935, 16.752], [0.771, 6.855, 15.266], [6.125, 6.486, 12.539], [8.224, 2.396, 15.273], [2.042, 0.348, 15.905], [0.61, 1.298, 16.795], [4.81, 4.499, 18.92], [2.642, 6.792, 14.98], [8.482, 9.275, 13.664], [4.812, 7.02, 19.028]]}, "structure_after_r2SCAN": {"cell_angstrom": [10.5, 10.5, 28.0], "elements": "O O O O O O O O O O Si O O Si O Si O Si Si Si O O Si O Si Si O O O O O O O O O Si Si Si Si O O O O Si Si Si Si O O O O O O Si O Si Si Si O Si Si O O O Si O O O O O O O Hf O O Hf O O O Hf Hf O Hf O Hf Hf Hf Hf O Hf O O Hf O O O Hf Hf Hf O O O O O O O O O O O O Hf Hf O Hf Hf O O O Hf O O Hf O O O O O Hf O O O O O O Hf O O Hf O O O O Hf V Li Li O Li Li O O O O V O O Li Li O", "tags": "0000001010011001100101110011100000010111111100110101001010111010101111111112112222111122112121221122222111122212112212111111212121221221221122221111111111111111", "positions_angstrom": [[5.554, 1.892, 6.201], [6.562, 4.452, 5.693], [10.26, 9.547, 7.638], [0.335, 1.472, 8.757], [4.855, 10.169, 7.566], [3.696, 0.195, 5.225], [10.216, 3.471, 11.307], [0.95, 10.071, 5.312], [8.329, 4.789, 18.371], [6.982, 8.707, 7.666], [5.445, 3.518, 6.495], [1.331, 5.404, 12.296], [4.342, 0.846, 11.492], [2.313, 3.588, 6.129], [0.058, 5.784, 7.904], [3.504, 7.592, 9.64], [2.531, 1.346, 14.419], [0.138, 5.9, 6.29], [1.889, 1.726, 8.361], [4.6, 7.182, 12.421], [4.656, 7.613, 8.471], [2.162, 7.019, 8.968], [9.787, 6.879, 14.634], [8.091, 3.736, 9.526], [2.177, 0.62, 5.685], [10.296, 10.442, 8.967], [7.858, 4.476, 12.0], [1.857, 0.394, 11.951], [8.176, 1.887, 11.457], [8.821, 9.131, 5.608], [3.919, 3.954, 6.037], [5.776, 3.847, 8.085], [0.394, 7.495, 5.94], [2.238, 0.575, 7.293], [6.264, 9.827, 5.425], [4.645, 9.776, 11.024], [7.304, 8.705, 6.053], [2.817, 1.492, 11.282], [0.919, 6.017, 9.24], [1.254, 8.241, 12.116], [8.853, 0.036, 9.744], [5.253, 4.034, 12.135], [4.776, 8.834, 12.351], [1.207, 4.081, 11.319], [7.601, 5.665, 6.135], [6.919, 4.729, 8.889], [8.459, 0.255, 11.339], [3.782, 6.492, 13.573], [7.612, 5.646, 7.758], [3.939, 6.759, 10.961], [9.173, 5.46, 5.689], [9.858, 10.213, 12.136], [2.057, 3.175, 7.676], [10.387, 9.056, 6.096], [0.761, 9.637, 9.971], [5.102, 0.3, 6.081], [6.357, 5.097, 11.731], [5.566, 8.991, 8.431], [1.521, 4.62, 9.828], [0.814, 9.721, 11.579], [8.608, 3.396, 11.042], [7.103, 7.134, 5.598], [3.377, 9.144, 10.182], [1.957, 2.213, 5.262], [0.479, 6.802, 11.988], [1.336, 4.87, 5.779], [5.829, 9.591, 9.925], [6.309, 5.517, 10.134], [2.354, 2.996, 11.814], [10.491, 6.63, 10.436], [2.779, 1.617, 9.679], [7.324, 10.041, 12.166], [4.828, 3.395, 17.326], [1.416, 2.074, 19.01], [6.415, 4.447, 16.709], [1.397, 7.536, 21.1], [3.056, 7.483, 16.915], [1.56, 9.983, 18.414], [8.397, 6.171, 22.576], [10.147, 4.871, 22.205], [4.9, 2.287, 21.103], [4.9, 6.168, 22.572], [10.177, 5.693, 18.602], [1.246, 9.699, 15.46], [1.581, 3.362, 17.395], [8.288, 8.259, 17.059], [6.645, 10.12, 22.202], [6.65, 4.875, 22.203], [7.636, 10.463, 14.997], [6.552, 0.74, 18.525], [6.646, 8.647, 20.81], [8.771, 8.085, 15.071], [1.396, 2.285, 21.104], [1.388, 7.26, 18.921], [1.396, 8.976, 22.625], [8.395, 0.918, 22.579], [4.925, 8.656, 16.99], [10.346, 0.732, 18.38], [10.145, 10.122, 22.203], [3.148, 3.397, 20.818], [10.147, 3.397, 20.817], [8.394, 8.977, 22.622], [4.901, 3.728, 22.629], [9.779, 9.579, 17.478], [4.93, 2.102, 18.969], [4.849, 10.021, 18.763], [6.588, 7.067, 16.854], [4.894, 0.918, 22.575], [10.147, 8.647, 20.813], [3.147, 8.648, 20.813], [10.327, 4.201, 17.013], [8.397, 7.535, 21.098], [3.163, 6.071, 18.462], [10.012, 7.03, 17.194], [4.896, 7.536, 21.098], [3.148, 4.871, 22.205], [3.182, 2.063, 17.02], [1.398, 6.167, 22.573], [8.458, 1.547, 18.78], [6.58, 5.896, 18.485], [9.74, 6.879, 12.991], [8.235, 7.319, 18.972], [1.095, 8.331, 17.031], [5.381, 8.66, 15.162], [8.398, 3.728, 22.629], [6.906, 9.61, 17.511], [10.144, 6.119, 20.617], [5.856, 1.61, 13.979], [8.397, 2.285, 21.105], [8.926, 5.546, 15.041], [1.396, 3.725, 22.632], [3.14, 0.87, 20.618], [1.508, 4.754, 18.849], [3.147, 6.12, 20.618], [10.143, 0.869, 20.62], [3.237, 0.604, 18.526], [4.897, 8.976, 22.626], [6.644, 0.87, 20.618], [8.426, 4.186, 16.289], [3.176, 4.607, 16.88], [1.394, 0.917, 22.577], [6.649, 6.12, 20.615], [6.65, 3.398, 20.816], [3.146, 10.123, 22.203], [6.981, 1.444, 15.16], [3.656, 4.67, 12.863], [5.976, 9.823, 13.708], [6.137, 1.725, 16.769], [5.805, 2.225, 12.222], [6.335, 7.088, 14.799], [3.504, 10.185, 16.614], [0.812, 7.097, 15.139], [6.138, 6.546, 12.508], [8.284, 2.615, 15.15], [2.127, 0.619, 15.773], [0.671, 1.557, 16.643], [4.862, 4.752, 18.789], [2.684, 6.994, 14.9], [8.581, 9.44, 13.63], [4.878, 7.278, 18.886]]}, "run_times": ["melt and quench of 2 cells with the learned potential PET-MAD, 64 runs (160 atoms): 2,052 to 5,844 s each on 4 vCPUs (AMD EPYC, Intel Xeon).", "r²SCAN relaxation, 127 runs (160 atoms): 99 to 671 s each on 16 vCPUs (AMD EPYC, Intel Xeon).", "HSE06 single point, 4 runs (160 atoms): 463 to 882 s each on 16 vCPUs (AMD EPYC, Intel Xeon)."]}